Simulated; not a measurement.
{"formula": "SrSnBi4", "space_group": "C2/m", "property": "electric field gradients and quadrupole couplings", "method": {"name": "r²SCAN+rVV10", "program": "dft", "known_error": "In our tests on 74 crystals, 83 quadrupole couplings of various elements lay typically 10% from the measured ones, and within 25% four times in five, though small ones can be far off."}, "notes": ["The gradients are for atoms at rest. Vzz is the tensor's principal value of largest size. A coupling is the size of eQVzz/h, for the isotope's tabulated quadrupole moment Q (Stone, IAEA, INDC(NDS)-0833, 2021, and for Bi arXiv:2503.19488). A site's number counts its element's sites in the structure's order. The gradients are calculated with harder PAW data than usual, which can change the gradients at elements other than Bi by about a tenth.", "Spin–orbit coupling is left out, which can move the gradients at and beside Sn and Bi. In our tests it moved some heavy elements' by next to nothing, and Bi's in Bi₂Se₃ by over half."], "caution": "Some of these results are doubtful; see the notes after them.", "structure": {"cell": {"a": 16.198, "b": 8.127, "c": 6.483, "beta": 108.88}, "sites": [["Sr", "4i", 0.1994, 0, 0.2877], ["Sn", "4i", 0.4314, 0, 0.6715], ["Bi", "4g", 0, 0.2084, 0], ["Bi", "4i", 0.2945, 0, 0.8984], ["Bi", "8j", 0.1218, 0.1975, 0.6824]], "relaxed_in": "r²SCAN+rVV10", "starting_structure": "a calculated one from the Alexandria database"}, "values": {"sites": {"Sr": {"Vzz_1e21_V_per_m2": 2.5, "asymmetry": 0.87, "isotope": "87Sr", "quadrupole_coupling_size_MHz": 18.4, "highest_NQR_line_MHz": 2.88}, "Sn": {"Vzz_1e21_V_per_m2": -8.27, "asymmetry": 0.04}, "Bi1": {"Vzz_1e21_V_per_m2": 67.9, "asymmetry": 0.92, "Vzz_axis": "towards a neighbouring Bi", "isotope": "209Bi", "quadrupole_coupling_size_MHz": 693, "highest_NQR_line_MHz": 107}, "Bi2": {"Vzz_1e21_V_per_m2": -46.9, "asymmetry": 0.24, "Vzz_axis": "towards a neighbouring Sr", "isotope": "209Bi", "quadrupole_coupling_size_MHz": 478, "highest_NQR_line_MHz": 79.3}, "Bi3": {"Vzz_1e21_V_per_m2": 39.2, "asymmetry": 0.9, "Vzz_axis": "at 26° to its shortest bond (to Bi)", "isotope": "209Bi", "quadrupole_coupling_size_MHz": 400, "highest_NQR_line_MHz": 62.1}}}, "ground_state": {"method": "r²SCAN+rVV10", "program": "dft", "energy_above_hull_meV_per_atom": 121, "magnetic_order": "none"}, "notes_on_the_results": {"notes": ["By Löwdin's projections, Bi1's p orbital along the axis of Vzz holds 0.87 electrons, and the two across it 1.16 each on average; Bi2's p orbital along the axis of Vzz holds 1.20 electrons, and the two across it 1.00 each on average; Bi3's p orbital along the axis of Vzz holds 0.93 electrons, and the two across it 1.15 each on average. These counts move charge from anions to cations, so they compare only between sites with like neighbours, and to about 0.03 electron. In our tests such counts followed large changes of a gradient, but not always those of about 10%.", "At Sr and Sn, a coarser mesh of k-points may change the gradient by up to a quarter, or by 0.04 × 10²¹ V/m² where it is small.", "Where the asymmetry is near 1, Vzz's sign and axis say little."]}, "run_times": {"this_property": ["r²SCAN+rVV10 single point with electric field gradients, 2 runs (12 atoms, 800 eV cutoff): 37 s (240 k-points) and 68 s (480 k-points) on 16 vCPUs (AMD EPYC).", "r²SCAN+rVV10 single point (12 atoms, 240 k-points): 51 s on 16 vCPUs (Intel Xeon).", "Together these used 42 vCPU-minutes."]}}